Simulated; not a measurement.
{"formula": "YMg4Au", "space_group": "P-62m", "property": "electric field gradients and quadrupole couplings", "method": {"name": "r²SCAN", "program": "dft", "known_error": "These runs use's own PAW data, which differ from the ground state's."}, "notes": ["The gradients are for atoms at rest. Vzz is the tensor's principal value of largest size. A coupling is the size of eQVzz/h, for the isotope's tabulated quadrupole moment Q (Stone, IAEA, INDC(NDS)-0833, 2021). A site's number counts its element's sites in the structure's order.", "Spin–orbit coupling is left out, which can move the gradients at and beside Au. In our tests it moved some heavy elements' by next to nothing, and Bi's in Bi₂Se₃ by over half."], "caution": "Some of these results are doubtful; see the notes after them.", "values": {"sites": {"Y": {"Vzz_1e21_V_per_m2": 3.55, "asymmetry": 0.78}, "Mg1": {"Vzz_1e21_V_per_m2": -1.23, "asymmetry": 0.23, "isotope": "25Mg", "quadrupole_coupling_size_MHz": 5.91, "highest_NQR_line_MHz": 1.76}, "Mg2": {"Vzz_1e21_V_per_m2": 1.28, "asymmetry": 0.17, "isotope": "25Mg", "quadrupole_coupling_size_MHz": 6.16, "highest_NQR_line_MHz": 1.84}, "Mg3": {"Vzz_1e21_V_per_m2": -0.5, "asymmetry": 0.63, "isotope": "25Mg", "quadrupole_coupling_size_MHz": 2.39, "highest_NQR_line_MHz": 0.673}, "Au1": {"Vzz_1e21_V_per_m2": -11.2, "asymmetry": 0.0, "Vzz_axis": "along c", "isotope": "197Au", "quadrupole_coupling_size_MHz": 148, "highest_NQR_line_MHz": 73.9}, "Au2": {"Vzz_1e21_V_per_m2": -13.7, "asymmetry": 0.0, "Vzz_axis": "along c", "isotope": "197Au", "quadrupole_coupling_size_MHz": 182, "highest_NQR_line_MHz": 90.9}}}, "structure": {"cell": {"a": 10.119, "c": 4.545}, "sites": [["Y", "3f", 0.4062, 0, 0], ["Mg", "3f", 0.7391, 0, 0], ["Mg", "3g", 0.1693, 0, 0.5], ["Mg", "6k", 0.1803, 0.6996, 0.5], ["Au", "1a", 0, 0, 0], ["Au", "2c", "1/3", "2/3", 0]], "relaxed_in": "r²SCAN", "starting_structure": "a guess, made by putting other elements into a known structure and scaling its cell"}, "ground_state": {"method": "r²SCAN", "program": "dft", "energy_above_hull_meV_per_atom": 17, "magnetic_order": "none"}, "notes_on_the_results": {"notes": ["By Löwdin's projections in the DFT code, Au1's d orbitals hold 9.81 electrons, and dxy + dx²−y² − (dxz + dyz)/2 − dz² is 0.00, with z along the axis of Vzz; Au2's d orbitals hold 9.72 electrons, and dxy + dx²−y² − (dxz + dyz)/2 − dz² is −0.03, with z along the axis of Vzz. These counts move charge from anions to cations, so they compare only between sites with like neighbours, and to about 0.03 electron. A positive imbalance makes Vzz more positive, but uneven p orbitals, which aren't counted, often outweigh it.", "The gradient at Au1 and Au2 is less sure than the known error says. Those of linear gold(I) were 11 to 38% too small, and those of square-planar gold(III) up to 1.9 mm/s off, most of all where the measured one is near zero.", "At Y, Mg1, Mg2 and Mg3, a coarser mesh of k-points may change the gradient by up to a quarter, or by 0.04 × 10²¹ V/m² where it is small.", "The remaining notes are on the crystal's structure and ground state.", "Another structure of this formula, one built by analogy in space group Cmmm, lies 12 meV per atom below the crystal."]}, "run_times": {"this_property": ["r²SCAN single point with electric field gradients (18 atoms, 686 k-points): 1.7 min on 4 vCPUs (Intel Xeon).", "r²SCAN single point with electric field gradients on a coarser k-mesh as a check (18 atoms, 275 k-points): 1.9 min on 4 vCPUs (Intel Xeon).", "r²SCAN single point (18 atoms, 275 k-points): 53 s on 4 vCPUs (Intel Xeon).", "Together these used 18 vCPU-minutes."]}}